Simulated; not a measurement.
{"formula": "CePdSb2", "space_group": "P4/nmm", "property": "magnetic ground state among collinear orders", "method": {"name": "r²SCAN", "program": "dft", "known_error": "On compounds of Ce, Yb and the actinides in our tests, it told rightly whether a magnet has a net moment or is an antiferromagnet in 29 of 41, and gave moments to 30 of 43 that have no magnetic order."}, "notes": ["The moments are spins alone, and a site's is that within a sphere whose radius is about 0.4 of its atom's shortest bond.", "The values with spin–orbit coupling rest on a further run, with no atom moved and the spins started along c. All the others leave it out. A small change in Ce's spin doesn't show that the coupling matters little.", "r²SCAN leaves the 4f electron of trivalent Ce at the Fermi level, which can make an insulator a metal. A partly filled 4f shell has several states in r²SCAN, and a calculation can end in one that is up to 0.1 eV per atom above the lowest.", "r²SCAN can give a metal moments that are too large, or that the real one lacks, and can choose the wrong order.", "The moment on Ce is the spin alone, without the orbital moment, which opposes the spin and is usually larger."], "caution": "Some of these results are doubtful; see the notes after them.", "values": {"magnetic_order": "antiferromagnetic", "kind_of_order_is_decided_in_this_method": true, "net_moment_μB_per_formula_unit": 0.0, "site_moments_μB": {"Ce": [0.94, -0.94]}, "with_spin_orbit": {"sizes_of_spin_moments_μB": {"Ce": 0.92}}, "without_it_on_the_same_k_points": {"sizes_of_spin_moments_μB": {"Ce": 0.94}}, "list_of_orders_from_another_structure_or_filling": [{"order": "the ground state's order (spins opposed in half of the Ce–Ce pairs at 4.46 Å, half at 5.83 Å and half at 5.92 Å)", "energy_meV_per_magnetic_atom": -58}, {"order": "spins opposed in all of the Ce–Ce pairs at 4.46 Å, half at 5.83 Å and half at 5.92 Å", "energy_meV_per_magnetic_atom": -31}, {"order": "spins opposed in none of the Ce–Ce pairs at 4.46 Å, all at 5.83 Å and all at 5.92 Å", "energy_meV_per_magnetic_atom": -13.4}, {"order": "spins opposed in none of the Ce–Ce pairs at 4.46 Å, all at 5.83 Å and none at 5.92 Å", "energy_meV_per_magnetic_atom": -5.9}, {"order": "parallel spins", "energy_meV_per_magnetic_atom": 0}]}, "structure": {"origin_choice": 2, "cell": {"a": 4.476, "c": 9.96}, "sites": [["Ce", "2c", 0.25, 0.25, 0.2474], ["Pd", "2a", 0.75, 0.25, 0], ["Sb", "2b", 0.75, 0.25, 0.5], ["Sb", "2c", 0.25, 0.25, 0.8483]], "relaxed_in": "r²SCAN", "starting_structure": "a calculated one from the Materials Project"}, "ground_state": {"method": "r²SCAN", "program": "dft", "energy_above_hull_meV_per_atom": 0}, "notes_on_the_results": {"notes": ["By their coarse meshes of k-points, the list's energies can be several meV off.", "Spins are opposed in half of the Ce–Ce pairs at 4.48 Å and in half at 5.86 Å. The spins form (100) layers 2.2 Å apart, two up and two down.", "This is the lowest state found from seven collinear starts. The list's distances and energies, per Ce, are from rougher runs with fewer k-points, on the structure to which parallel spins first relaxed. With the two compared states relaxed and with the full k-points, this state lies 10.5 meV per Ce below parallel spins. The list leaves out further states, from −3.9 up.", "Parallel spins gain 65 meV per Ce in another structure, to which an opposed order led, and the comparison allows for that. Much of that gain may come from another filling of the f orbitals, and not from the atoms' moves.", "The list is from before parallel spins gained 65 meV per Ce, so its differences hold much of that gain, and aren't couplings of the spins."]}}